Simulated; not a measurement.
{"formula": "Ti3IrPtIn3", "space_group": "P-6", "property": "relaxed structure and formation energy", "method": {"name": "r²SCAN", "program": "dft", "known_error": "On alloys and other crystals with few anions or none in our tests, it missed measured formation enthalpies by 0.05 eV per atom and volumes by 1.5% on average. Its competing phases and elements may have used one too. Put on one zero, their energies agreed within 0.13 meV per atom in nine of ten, but about one magnetic run in fifty ended in another state."}, "notes": ["A learned potential took the relaxation's first steps, and DFT finished it. No distortion of lower symmetry was looked for, except any that an order of spins or orbitals brings, so the crystal may be unstable against one.", "The values with spin–orbit coupling rest on a further run, with no atom moved and the spins started along c. All the others leave it out.", "The hull is built from a list of measured and predicted phases of these elements, in the same method. Most of those were relaxed by a learned potential and then loosely by DFT, which in a few left the potential's cell as it was.", "In our tests the cohesive energies of 22 transition metals missed by 0.4 eV per atom on average, and a compound carries its elements' errors in proportion.", "The states at the Fermi level are averaged over about 0.1 eV.", "The formation energy is relative to ω-Ti (lower in r²SCAN than its usual form), fcc Ir, fcc Pt and tetragonal In.", "Our list of phases has no other structure of this formula, so none was compared."], "caution": "Some of these results are doubtful; see the notes after them.", "structure": {"cell": {"a": 7.389, "c": 3.025}, "sites": [["Ti", "3j", 0.0744, 0.3245, 0], ["Ir", "1b", 0, 0, 0.5], ["Pt", "1d", "1/3", "2/3", 0.5], ["In", "3k", 0.4316, 0.3361, 0.5]], "relaxed_in": "r²SCAN", "before_relaxation": {"source": "a calculated one from the Open Quantum Materials Database", "space_group": "P-6", "cell": {"a": 7.395, "c": 3.047}, "sites": [["Ti", "3j", 0.0745, 0.324, 0], ["Ir", "1b", 0, 0, 0.5], ["Pt", "1d", "1/3", "2/3", 0.5], ["In", "3k", 0.4315, 0.3357, 0.5]]}}, "values": {"formation_energy_eV_per_atom": -0.627, "energy_above_hull_meV_per_atom": 2, "cohesive_energy_eV_per_atom": 4.88, "band_gap_eV": 0.0, "states_at_fermi_level_per_eV_per_atom": 0.49, "unenhanced_sommerfeld_coefficient_mJ_per_K2_per_mol_of_atoms": 1.14, "density_g_per_cm3": 10.16, "volume_Å3_per_atom": 17.88, "magnetic_order": "ferrimagnetic", "kind_of_order_is_decided_in_this_method": false, "net_moment_μB_per_formula_unit": 0.05, "formation_energy_with_spin_orbit_eV_per_atom": -0.624, "band_gap_with_spin_orbit_eV": 0.0, "states_at_fermi_level_with_spin_orbit_per_eV_per_atom": 0.49, "dimensions_of_bonding": 3, "is_polar": false, "nearest_neighbours_Å": {"Ti–Ir": 2.65, "Ti–Pt": 2.74, "Pt–In": 2.87}, "neighbours": {"Ti": "2 Ir at 2.65 Å, 2 Pt at 2.74 Å, 6 In (2 at 3.01, 2 at 3.04 and 2 at 3.06 Å) and 2 Ti at 3.02 Å", "Ir": "6 Ti at 2.65 Å, 3 In at 2.90 Å and 2 Ir at 3.02 Å", "Pt": "6 Ti at 2.74 Å, 3 In at 2.87 Å and 2 Pt at 3.02 Å", "In": "1 Pt at 2.87 Å, 1 Ir at 2.90 Å, 6 Ti (2 at 3.01, 2 at 3.04 and 2 at 3.06 Å) and 4 In (2 at 3.02 and 2 at 3.03 Å)"}, "lowest_mixture_of_other_formulas": [{"formula": "Ti3Ir2In3", "space_group": "P-62m", "share_of_atoms": 0.5, "formation_energy_eV_per_atom": -0.617, "structure_is_by_analogy": true}, {"formula": "Ti3Pt2In3", "space_group": "P-62m", "share_of_atoms": 0.5, "formation_energy_eV_per_atom": -0.642, "structure_is_from": "Alexandria"}], "energy_above_that_mixture_meV_per_atom": 2}, "notes_on_the_results": {"notes": ["Another order lies about as low in the rougher runs, and the net moment is small, so the kind of order isn't decided.", "DFT often gives a metal weak moments that the real one lacks, so this one's may not be real.", "In its magnetic order, a distortion strains the crystal by up to 0.3% and shifts atoms by up to 0.03 Å, which is averaged out in the structure that is given."]}, "run_times": {"relaxation_and_ground_state": ["The learned potential PET-MAD, first guess at the structure, which DFT may not use (8 atoms): 9 s on 4 vCPUs (AMD EPYC).", "r²SCAN single point, 7 runs (8 atoms): from 12 s (351 k-points, light settings) to 42 s (648 k-points, spin-polarised, light settings) on 4 vCPUs (AMD EPYC), summing to 2.8 min.", "r²SCAN single point, 10 runs (spin-polarised): from 17 s (8 atoms, 784 k-points) to 2.2 min (16 atoms, 324 k-points, light settings) on 16 vCPUs (AMD EPYC), summing to 7.3 min.", "r²SCAN relaxation, 5 runs (spin-polarised): from 21 s (8 atoms, 325 k-points, 6 steps) to 6.6 min (16 atoms, 384 k-points, 9 steps) on 16 vCPUs (AMD EPYC), summing to 11 min.", "r²SCAN relaxation (8 atoms, 300 k-points, 4 steps): 23 s on 4 vCPUs (AMD EPYC).", "r²SCAN single point with band energies (8 atoms, 768 k-points, bands at 420 k-points, spin-polarised): 54 s on 16 vCPUs (AMD EPYC).", "r²SCAN single point with density of states (8 atoms, 144 k-points, 1,152-point k-mesh for the density of states, spin-polarised): 23 s on 16 vCPUs (AMD EPYC).", "r²SCAN+SOC single point with density of states (8 atoms, 144 k-points, 1,152-point k-mesh for the density of states): 4.0 min on 16 vCPUs (AMD EPYC).", "Together these used 6.5 vCPU-hours."]}}